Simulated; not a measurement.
{"formula": "GaAl3N4", "space_group": "P-43m", "property": "self-trapping of a carrier as a small polaron", "of": {"carrier": "hole"}, "method": {"name": "r²SCAN supercell at one k-point, searched from several distortions in PBEsol, with the carrier's self-interaction avoided by taking its energy from an orbital of the distorted, neutral cell and its forces from a run with a twentieth of it, and corrected for the cell's size", "program": "VASP 6.6.1, with our DFT code for the permittivities, and pydefect 0.10.1 for the correction", "known_error": "In 34 cases in oxides and halides, of which only three were free holes, it agreed with measurement on whether a carrier traps itself."}, "notes": ["A starting distortion around a single atom was calculated for N, and for no other element.", "The remaining notes are on the crystal's structure and ground state.", "The gap in r²SCAN is typically 20 to 30% too narrow, by our tests."], "caution": "Some of these results are doubtful; see the notes after them.", "structure": {"cell": {"a": 4.401}, "sites": [["Ga", "1a", 0, 0, 0], ["Al", "3c", 0, 0.5, 0.5], ["N", "4e", 0.2555, 0.2555, 0.2555]], "relaxed_in": "r²SCAN", "starting_structure": "a calculated one from the Open Quantum Materials Database"}, "values": {"trapping_energy_eV": 0.0}, "ground_state": {"method": "r²SCAN", "program": "our DFT code", "energy_above_hull_meV_per_atom": 20, "magnetic_order": "none"}, "notes_on_the_results": {"notes": ["The supercell has 72 atoms, and its images lie 9.8 Å apart. In that cell, at one mean-value k-point, away from Γ, VASP relaxed one starting distortion with PBEsol, and then with r²SCAN the lowest that stayed localised. In r²SCAN, at that k-point, the undistorted cell's highest filled orbital is 90% on N and 8% on Ga, counting only what lies within spheres about the atoms.", "No self-trapped hole was found. Held on a single N (one with 3 Al and 1 Ga neighbours), it costs 0.04 eV more than a free hole at the valence-band top, and is on the verge of spreading out. So the trapping energy is given as 0, though that cost is within this method's error. A large polaron, wider than the cell, isn't ruled out.", "The remaining notes are on the crystal's structure and ground state.", "Another structure of this formula, one from Alexandria in space group Pmn2_1, lies 18 meV per atom below the crystal."]}, "run_times": {"this_property": ["Our DFT code, r²SCAN single point (8 atoms, 5×5×5 k-mesh): 5 s on 4 vCPUs (AMD EPYC).", "Our DFT code, r²SCAN DFPT Γ-point phonons, permittivity and Born charges with their ground state (8 atoms, 5×5×5 k-mesh, further k-points of its own for the field's response): 20 s on 4 vCPUs (AMD EPYC).", "pydefect, finite-size charge corrections, 2 runs: 3 to 4 s each on 4 vCPUs (Intel Xeon)."]}}